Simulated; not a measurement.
{"formula": "C12H12CdN12", "space_group": "P-1", "property": "band gap", "method": {"name": "HSE06, without phonons or spin–orbit coupling, but for the values that name the coupling", "program": "dft"}, "notes": ["Coordinates of k are in the reciprocal axes of the conventional cell."], "structure": {"cell": {"a": 6.346, "b": 7.591, "c": 9.673, "alpha": 104.85, "beta": 96.82, "gamma": 112.52}, "sites": [["Cd", "1a", 0, 0, 0], ["C", "2i", 0.0894, 0.9549, 0.6599], ["C", "2i", 0.2603, 0.7325, 0.141], ["C", "2i", 0.2631, 0.8249, 0.7725], ["C", "2i", 0.3451, 0.4634, 0.1319], ["C", "2i", 0.4006, 0.5253, 0.5219], ["C", "2i", 0.4911, 0.7524, 0.5893], ["N", "2i", 0.1165, 0.9112, 0.7866], ["N", "2i", 0.1872, 0.836, 0.1018], ["N", "2i", 0.2082, 0.8986, 0.5689], ["N", "2i", 0.3521, 0.3076, 0.0841], ["N", "2i", 0.3186, 0.8164, 0.643], ["N", "2i", 0.3483, 0.6341, 0.2], ["H", "2i", 0.0172, 0.9699, 0.3645], ["H", "2i", 0.2549, 0.4684, 0.4252], ["H", "2i", 0.3357, 0.7742, 0.8527], ["H", "2i", 0.3327, 0.4517, 0.6012], ["H", "2i", 0.3612, 0.1899, 0.3159], ["H", "2i", 0.4522, 0.172, 0.4903]], "relaxed_in": "r²SCAN+rVV10", "starting_structure": "a measured one from the Crystallography Open Database"}, "values": {"band_gap_eV": 5.71, "gap_type": "indirect", "valence_top_at": "zone-boundary point k = (0, 0.5, −0.5)", "conduction_bottom_at": "Γ", "least_direct_gap_eV": 5.75, "least_direct_gap_at": "Γ", "band_gap_with_spin_orbit_eV": 5.71}, "ground_state": {"method": "r²SCAN+rVV10", "program": "dft", "energy_above_hull_meV_per_atom": 231, "band_gap_eV": 4.67, "magnetic_order": "none"}, "notes_on_the_results": {"notes": ["Spin–orbit coupling doesn't change the gap in r²SCAN on this structure, and so is taken not to change HSE06's.", "The remaining notes are on the crystal's structure and ground state.", "Its volume ends 6% smaller than in the measured structure from which it began. The calculation leaves out thermal and zero-point expansion."], "on_the_method": {"known_error": "In our tests on crystals other than halides to which it gave 4 to 6 eV, HSE06 missed 14 measured band gaps by 0.4 eV on average, nearly always too narrow, and 28 edges of absorption by as much, either way."}}, "run_times": {"this_property": ["HSE06 single point with band energies (37 atoms, 18 k-points, bands at 7 k-points): 30 s on 16 vCPUs (AMD EPYC).", "r²SCAN single point, 2 runs (37 atoms): 9 s (36 k-points) and 19 s (120 k-points) on 16 vCPUs (AMD EPYC).", "r²SCAN single point with band energies, 2 runs (37 atoms, 36 k-points): 12 s (bands at 52 k-points) and 20 s (bands at 103 k-points) on 16 vCPUs (AMD EPYC).", "r²SCAN+SOC single point with band energies (37 atoms, 36 k-points, with a search for the band edges over many further k-points): 25 s on 16 vCPUs (AMD EPYC).", "Together these used 31 vCPU-minutes.", "Of these, the runs added for a study of the band edges with spin–orbit coupling (methods run: r²SCAN, r²SCAN+SOC) used 23 vCPU-minutes.", "A calculation may also rest on runs that weren't added for it."]}}